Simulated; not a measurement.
{"formula": "BaAg2SnF8", "space_group": "P2/m", "property": "effective masses", "method": {"name": "r²SCAN without spin–orbit coupling or phonons, as the bare bands' conductivity masses, averaged over each edge's carriers at 300 K", "program": "The DFT code and BoltzTraP2 26.3.1"}, "notes": ["A carrier's mass is the harmonic mean over directions.", "The distance to the next band is the least at one k-point, among the states within 0.1 eV of the edge.", "Spin–orbit coupling on its heavy atoms can change the masses markedly.", "Values are capped at 50 mₑ. A heavier mass is only rough, and the interpolation's noise can make it far too light.", "The remaining notes are on the crystal's structure and ground state.", "r²SCAN puts Cu's and Ag's filled d levels too high, so such a compound's gap is typically 1 to 2 eV too narrow, and can close."], "caution": "Some of these results are doubtful; see the notes after them.", "values": {"electron_mass_mₑ": 0.56, "electron_masses_by_direction_mₑ": {"at 6° from the normal to the ab plane": 0.53, "along b": 0.55, "at 6° from a": 0.61}, "electron_density_of_states_mass_mₑ": 0.55, "effective_density_of_conduction_states_at_300_K_per_cm3": 1e+19, "conduction_bottom_at": "Γ", "distance_to_the_next_conduction_band_eV": 2.71, "hole_mass_mₑ": 7.2, "hole_masses_by_direction_mₑ": {"along b": 2.7, "along c": 25, "normal to the bc plane": "over 50"}, "hole_density_of_states_mass_mₑ": 11, "effective_density_of_valence_states_at_300_K_per_cm3": 9.1e+20, "valence_top_at": "Γ", "distance_to_the_next_valence_band_eV": 0.34}, "structure": {"cell": {"a": 4.48, "b": 7.812, "c": 5.542, "beta": 97.31}, "sites": [["Ag", "2i", 0, 0.2487, 0], ["Ba", "1g", 0.5, 0, 0.5], ["Sn", "1h", 0.5, 0.5, 0.5], ["F", "2m", 0.0308, 0, 0.7558], ["F", "2n", 0.1166, 0.5, 0.2816], ["F", "4o", 0.3897, 0.3091, 0.7092]], "relaxed_in": "r²SCAN", "starting_structure": "a calculated one from the Alexandria database"}, "ground_state": {"method": "r²SCAN", "program": "dft", "energy_above_hull_meV_per_atom": 73, "magnetic_order": "none"}, "notes_on_the_results": {"notes": ["Holes, whose edge lies at Γ: 2.70 mₑ along b, 25.2 along c and 120 normal to the bc plane, with a harmonic mean of 7.18. Their density-of-states mass, with all bands and valleys, is 10.9 mₑ. At the edge's own wavevector, the next band lies 0.51 eV lower. Among the states within 0.1 eV of the edge, that vertical distance falls to about 0.34 eV.", "The gap of these bands, 1.99 eV, is well under HSE06's with spin–orbit coupling, 3.38, so their edges may be other states than the real ones, or have other shapes."], "on_the_method": {"known_error": "We have no test on bands as narrow as its holes', whose masses depend strongly on the functional, and whose real carriers often hop as small polarons."}}, "run_times": {"this_property": ["r²SCAN single point with band energies, 5 runs (12 atoms, 48 k-points): from 9 s (bands at 92 k-points) to 27 s (bands at 320 k-points) on 16 vCPUs (AMD EPYC), summing to 72 s.", "BoltzTraP2, band interpolation and Boltzmann transport (12 atoms, 3 bands, 490 irreducible k-points): 7 s on 4 vCPUs (AMD EPYC).", "Together these used 20 vCPU-minutes."]}}